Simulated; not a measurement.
{"formula": "Eu3Fe5O12", "space_group": "Ia-3d", "property": "the elastic constants, and the bulk, shear and Young's moduli", "method": {"name": "small strains, starting from the crystal as relaxed in revPBE+D3", "program": "our DFT code", "run_in": "revPBE+D3", "as_run": ["Our DFT code strained the relaxed crystal, in revPBE+D3."], "in_general": "The cell is strained slightly along each independent direction, its atoms are relaxed, and the elastic constants are read from the stresses, in the ground state's own method and magnetic order. The moduli are Hill's means for a dense polycrystal at 0 K. They say how a perfect crystal gives at first, and nothing of when it yields or breaks. Our DFT code, VASP or ABINIT gives the forces and stresses, and our own scripts fit the constants to them. Outside our DFT code they also relax the atoms, and they correct VASP's stress for its cutoff.", "caveats": ["The ground state's runs didn't search the filling of the open d or f shell, so a state of lower energy, perhaps with a gap, may have been missed."]}, "notes": ["Our DFT code strained the relaxed crystal, in revPBE+D3."], "structure": {"cell": {"a": 12.489}, "sites": [["Eu", "24c", 0.125, 0, 0.25], ["Fe", "16a", 0, 0, 0], ["Fe", "24d", 0.375, 0, 0.25], ["O", "96h", 0.0297, 0.0529, 0.6474]], "relaxed_in": "revPBE+D3", "starting_structure": "a measured one from the Crystallography Open Database"}, "values": {"bulk_modulus_in_GPa": 130, "shear_modulus_in_GPa": 56, "Young's_modulus_in_GPa": 147}, "notes_on_the_results": {"notes": ["Elastic constants in GPa (atoms relaxed under strains of about 2%): C₁₁ = 206, C₁₂ = 91.6, C₄₄ = 55.5.", "A polycrystal, by Hill's mean: bulk modulus 130 GPa, shear modulus 56.2 GPa, Young's modulus 147 GPa, Poisson's ratio 0.31."]}, "run_times": {"this_calculation": ["Our DFT code, revPBE+D3 relaxation in a fixed cell for the elastic constants, 2 runs (80 atoms, 7×7×7 k-mesh, spin-polarised, 7 steps): 1.9 to 2.4 h each on 32 vCPUs (AMD EPYC).", "Our DFT code, revPBE+D3 relaxation in a fixed cell for the elastic constants (80 atoms, 7×7×7 k-mesh, spin-polarised, 3 steps): 15 min on 16 vCPUs (AMD EPYC).", "Together these used 140 vCPU-hours."]}}